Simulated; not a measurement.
{"material": "amorphous Zn₄₃Sn₄₀Hf₁₇ oxide", "nominal_atomic_percent": {"Hf": 6.61, "O": 61.09, "Sn": 15.56, "Zn": 16.73}, "how_its_cells_were_made": "The learned potential PET-MAD-S 1.6 cooled 6 melts of about 102 atoms (starting temperature 3100 to 3700 K) at 70 to 200 K/ps, with its pressure corrected to DFT's, to 45% of their starting temperature, and then to 300 K in a few ps. VASP, in r²SCAN+rVV10 without spin, then relaxed each glass's atoms and volume at 0 K. Springs kept the hot anions from pairing. So fast a quench leaves more disorder than a real glass has, and the composition may really crystallise or unmix.", "cells": 6, "density": {"method": "The volume that VASP's r²SCAN+rVV10 gave after the learned potential's quench.", "known_error": "It was 4% from the measured density (root mean square) in 45 oxide glasses and dense films.", "g_per_cm3": 6.92}, "thermal_conductivity": {"method": "Calculated by the harmonic theory of Allen and Feldman, in r²SCAN+rVV10 without spin, by our plane-wave PAW DFT code. That relaxed each cell's atoms again at its volume, to 0.003 eV/Å, and found its force constants by perturbation theory, at 500 eV and Γ. They were interpolated to 4×4×4 wavevectors, with the long-ranged forces of the Born charges. A mode's diffusivity sums its couplings to the others by the heat flux, and we gave that sum's delta function a Gaussian's standard deviation of 0.98 to 1 meV, which is four spacings of the lower half of the modes. The modes have Bose–Einstein statistics, and the structure is frozen at every temperature. Anharmonicity, the long free paths of sound waves, any electrons' heat and a film's interfaces are left out.", "known_error": "It usually reads low, and it failed its check on films. For about 55 bulk oxide glasses at room temperature, it gave a median 0.8 of the measured value, and 0.65 to 1.1 for eight in ten. About a quarter of those were measured as diffusivities, which we multiplied by our own heat capacities. For 19 oxide and nitride films the median was 0.8 too, but that range was 0.5 to 1.6, and it predicted the changes between one laboratory's films no better than assuming none. In–Zn and In–Ga–Zn oxides read 0.45 to 0.75, and no oxide of Hf or Zr could be checked. Other temperatures are nearly unchecked, and the cold values can be much lower still, as Si₃N₄'s was at 100 K.", "numerical_tests": "In tests on three to fourteen oxide cells each, other k-points, a higher cutoff or HSE06 moved the value at 300 K by under 2%. Twice the atoms moved Al₂O₃'s by 2%, and SiO₂'s by −1 ± 8%. VASP's force constants, with our own sum, agreed within 3% in two cells.", "at_300_k_w_per_m_k": 0.81, "its_standard_error_over_the_cells": 0.02, "by_cell_at_300_k_w_per_m_k": {"1": 0.881, "2": 0.81, "3": 0.827, "4": 0.778, "5": 0.794, "6": 0.77}, "thermal_diffusivity_at_300_k_mm2_per_s": 0.309, "by_temperature_w_per_m_k": {"100 K": 0.441, "150 K": 0.586, "200 K": 0.688, "250 K": 0.76, "300 K": 0.81, "400 K": 0.871, "500 K": 0.905, "600 K": 0.925}}, "minimum_thermal_conductivity": {"method": "Cahill and Pohl's formula, for comparison, with the speeds of sound from Voigt's averages of VASP's r²SCAN+rVV10 elastic constants. For those a learned potential proposed how the ions follow a strain.", "known_error": "For about 75 oxides and nitrides, the value at 300 K was a median 1.0 times the measured one, and 0.7 to 1.6 for eight in ten. Such cells' Young's moduli average about a fifth under the measured ones, so the speeds are probably a tenth low.", "longitudinal_and_transverse_speeds_km_per_s": [4.99, 2.53], "at_300_k_w_per_m_k": 0.94, "at_high_temperature_w_per_m_k": 1.1}, "thermodynamics": {"method": "Our harmonic sums over the same r²SCAN+rVV10 modes of our DFT code, at constant volume.", "known_error": "They weren't checked against measurements. They leave out anharmonicity, expansion, the glass transition and the configurational entropy.", "heat_capacity_j_per_g_k": {"100 K": 0.169, "150 K": 0.245, "200 K": 0.304, "250 K": 0.347, "300 K": 0.379, "400 K": 0.419, "500 K": 0.441, "600 K": 0.455}, "vibrational_entropy_at_300_k_j_per_k_and_mole_of_atoms": 21.4, "zero_point_energy_mev_per_atom": 64.2}, "vibrations": {"method": "Our sums over the same harmonic r²SCAN+rVV10 modes and Allen–Feldman diffusivities of our DFT code, with the cells pooled. A participation ratio is 1 where all atoms share a mode's energy equally.", "known_error": "They weren't checked against measurements. In four cells of various glasses, VASP's wavenumbers agreed within about 5 cm⁻¹ (root mean square). So small a cell describes the lowest band poorly, and overstates a localised mode's participation ratio.", "columns": ["per cent of the modes", "their mean diffusivity in mm²/s", "per cent of the conductivity at 300 K", "their mean participation ratio at Γ", "per cent of the infrared intensity at Γ, by the Born charges of every cell"], "by_wavenumber_per_cm": {"0 to 50": [1.8, 0.796, 5.9, 0.14, 0.2], "50 to 100": [9.0, 0.439, 16.4, 0.27, 1.2], "100 to 150": [11.5, 0.38, 17.6, 0.32, 2.1], "150 to 200": [9.9, 0.357, 14.0, 0.38, 4.8], "200 to 250": [9.0, 0.296, 10.1, 0.38, 6.9], "250 to 300": [7.7, 0.241, 6.7, 0.37, 8.1], "300 to 350": [6.3, 0.214, 4.7, 0.31, 10.7], "350 to 400": [5.5, 0.226, 4.0, 0.25, 11.4], "400 to 450": [6.0, 0.241, 4.4, 0.26, 14.0], "450 to 500": [6.4, 0.263, 4.6, 0.26, 11.4], "500 to 550": [6.1, 0.244, 3.7, 0.25, 9.7], "550 to 600": [6.0, 0.236, 3.3, 0.23, 6.7], "600 to 650": [5.0, 0.23, 2.4, 0.2, 5.4], "650 to 700": [4.6, 0.169, 1.5, 0.17, 3.4], "700 to 750": [3.0, 0.104, 0.5, 0.1, 2.2], "750 to 800": [1.7, 0.062, 0.2, 0.06, 1.4], "800 to 850": [0.5, 0.025, 0.0, 0.03, 0.4]}}, "dielectric_response": {"method": "Perturbation theory in r²SCAN+rVV10 by our DFT code, on a shifted 2×2×2 mesh, with the ions' part from the harmonic modes at Γ. One soft mode can dominate that part in a cell, so these are medians over every cell.", "known_error": "These weren't themselves checked against measurements. In 356 oxide cells both constants were a median 2% above those of a method in VASP, whose static constant erred by about 25% against measured oxides. That one was 1.6 to 1.8 times too high for five of nine films with much La or Zr, and only 0.4 to 0.6 of the four highest measured constants, those of Nb₂O₅, SrTa₂O₆, LaLuO₃ and a bismuth borate.", "electronic_dielectric_constant": 4.29, "static_dielectric_constant": 16.8, "mean_born_charges_e": {"Hf": 4.94, "O": -2.18, "Sn": 4.07, "Zn": 2.21}}, "notes_on_the_results": {"remarks": ["1 of the 6 melts showed Bragg peaks at first, and ended amorphous only when cooled again, faster."]}, "run_times": ["r²SCAN+rVV10 relaxation, perturbation theory with a field and Allen–Feldman sums in our DFT code, 6 runs (100 to 103 atoms): 583 to 751 s each on 16 vCPUs (AMD EPYC)."]}